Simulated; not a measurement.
{"formula": "Ta3Nb2Ir", "space_group": "Cmmm", "property": "electric field gradients and quadrupole couplings", "method": {"name": "r²SCAN", "program": "dft", "known_error": "These runs use's own PAW data, which differ from the ground state's."}, "notes": ["The gradients are for atoms at rest. Vzz is the tensor's principal value of largest size. A coupling is the size of eQVzz/h, for the isotope's tabulated quadrupole moment Q (Stone, IAEA, INDC(NDS)-0833, 2021). A site's number counts its element's sites in the structure's order.", "Spin–orbit coupling is left out, which can move the gradients at and beside Ta and Ir. In our tests it moved some heavy elements' by next to nothing, and Bi's in Bi₂Se₃ by over half."], "caution": "Some of these results are doubtful; see the notes after them.", "values": {"sites": {"Ta1": {"Vzz_1e21_V_per_m2": -4.85, "asymmetry": 0.42, "isotope": "181Ta", "quadrupole_coupling_size_MHz": 372, "highest_NQR_line_MHz": 78.2}, "Ta2": {"Vzz_1e21_V_per_m2": 7.11, "asymmetry": 0.26, "isotope": "181Ta", "quadrupole_coupling_size_MHz": 545, "highest_NQR_line_MHz": 116}, "Nb1": {"Vzz_1e21_V_per_m2": 2.23, "asymmetry": 0.98, "isotope": "93Nb", "quadrupole_coupling_size_MHz": 17.3, "highest_NQR_line_MHz": 2.64}, "Nb2": {"Vzz_1e21_V_per_m2": -11.1, "asymmetry": 0.01, "isotope": "93Nb", "quadrupole_coupling_size_MHz": 85.9, "highest_NQR_line_MHz": 14.3}, "Nb3": {"Vzz_1e21_V_per_m2": 11.7, "asymmetry": 0.12, "isotope": "93Nb", "quadrupole_coupling_size_MHz": 90.7, "highest_NQR_line_MHz": 15.1}, "Ir": {"Vzz_1e21_V_per_m2": -14.9, "asymmetry": 0.14, "Vzz_axis": "along c", "isotope": "191Ir", "quadrupole_coupling_size_MHz": 294, "highest_NQR_line_MHz": 148}}}, "structure": {"cell": {"a": 4.584, "b": 13.771, "c": 6.534}, "sites": [["Ta", "4k", 0, 0, 0.2521], ["Ta", "8n", 0, 0.3323, 0.2523], ["Nb", "2b", 0.5, 0, 0], ["Nb", "2c", 0.5, 0, 0.5], ["Nb", "4i", 0, 0.1679, 0], ["Ir", "4j", 0, 0.1668, 0.5]], "relaxed_in": "r²SCAN", "starting_structure": "a calculated one from the Alexandria database"}, "ground_state": {"method": "r²SCAN", "program": "dft", "energy_above_hull_meV_per_atom": 44, "magnetic_order": "none"}, "notes_on_the_results": {"notes": ["By Löwdin's projections in the DFT code, Ir's d orbitals hold 7.84 electrons, and dxy + dx²−y² − (dxz + dyz)/2 − dz² is +0.02, with z along the axis of Vzz. These counts move charge from anions to cations, so they compare only between sites with like neighbours, and to about 0.03 electron. A positive imbalance makes Vzz more positive, but uneven p orbitals, which aren't counted, often outweigh it.", "The gradient at Ir is less sure than the known error says.", "At Ta1, Ta2, Nb1, Nb2 and Nb3, a coarser mesh of k-points may change the gradient by up to a quarter, or by 0.04 × 10²¹ V/m² where it is small.", "Where the asymmetry is near 1, Vzz's sign and axis say little."]}, "run_times": {"this_property": ["r²SCAN single point with electric field gradients (12 atoms, 900 k-points): 4.1 min on 4 vCPUs (Intel Xeon).", "r²SCAN single point with electric field gradients on a coarser k-mesh as a check (12 atoms, 432 k-points): 57 s on 4 vCPUs (Intel Xeon).", "r²SCAN single point (12 atoms, 432 k-points): 35 s on 4 vCPUs (AMD EPYC).", "Together these used 23 vCPU-minutes."]}}